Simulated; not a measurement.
{"formula": "C9H16O5S", "space_group": "P2_1", "property": "Bader charges", "method": {"name": "r²SCAN+rVV10, with Bader's analysis of the density", "program": "our DFT code", "known_error": "In our tests on over 100 crystals, our DFT code's and VASP's mean charges of an element differed by 0.01 e in the median, and by about 0.3 e at most, in perchlorates, where our DFT code's match a calculation with all the electrons."}, "notes": ["Sites are numbered by element in the order of the structure's list, and are given only where an element's atoms differ by 0.05 e or more.", "A Bader charge is not an oxidation state: in a salt it's usually smaller, and in an alloy it also counts how the atoms share the space.", "Our own script averages the atoms' charges, and gives any maximum of the density on a bond between two like atoms of a non-metal or metalloid to those atoms.", "The remaining notes are on the crystal's structure and ground state.", "In a crystal of molecules, the gap in r²SCAN+rVV10 was typically 35 to 45% narrower than by G₀W₀ in our tests."], "structure": {"cell": {"a": 8.876, "b": 5.759, "c": 10.423, "beta": 106.34}, "sites": [["C", "2a", 0.0793, 0.016, 0.2712], ["C", "2a", 0.1459, 0.1189, 0.4097], ["C", "2a", 0.2036, 0.8312, 0.2725], ["C", "2a", 0.2046, 0.7437, 0.1354], ["C", "2a", 0.2456, 0, 0.7387], ["C", "2a", 0.2579, 0.9078, 0.6062], ["C", "2a", 0.2879, 0.6486, 0.6087], ["C", "2a", 0.3242, 0.1024, 0.4354], ["C", "2a", 0.344, 0.5866, 0.1432], ["H", "2a", 0.0372, 0.4409, 0.7426], ["H", "2a", 0.019, 0.1369, 0.0854], ["H", "2a", 0.0606, 0.4819, 0.1303], ["H", "2a", 0.1017, 0.2929, 0.4205], ["H", "2a", 0.1429, 0.9238, 0.7605], ["H", "2a", 0.1805, 0.6809, 0.3296], ["H", "2a", 0.184, 0.5548, 0.6161], ["H", "2a", 0.2071, 0.8893, 0.0685], ["H", "2a", 0.2277, 0.3049, 0.9782], ["H", "2a", 0.2332, 0.1885, 0.733], ["H", "2a", 0.3163, 0.5952, 0.518], ["H", "2a", 0.3485, 0.9527, 0.8199], ["H", "2a", 0.3513, 0.4477, 0.216], ["H", "2a", 0.3883, 0.26, 0.4261], ["H", "2a", 0.387, 0.6033, 0.6939], ["H", "2a", 0.4511, 0.6893, 0.176], ["O", "2a", 0.0574, 0.6286, 0.0816], ["O", "2a", 0.076, 0.1921, 0.1757], ["O", "2a", 0.1153, 0.9622, 0.5045], ["O", "2a", 0.3493, 0.9381, 0.3407], ["O", "2a", 0.3798, 0.0295, 0.5685], ["S", "2a", 0.3437, 0.4586, 0.9837]], "relaxed_in": "r²SCAN+rVV10", "starting_structure": "a measured one from the Crystallography Open Database"}, "values": {"mean_charges_e": {"C": 0.43, "H": 0.11, "O": -1.14, "S": 0.0}, "charges_of_unlike_sites_e": {"C1": 0.53, "C2": 0.5, "C3": 0.49, "C4": 0.53, "C5": -0.02, "C6": 0.96, "C7": -0.02, "C8": 1.0, "C9": -0.09, "H1": 0.05, "H2": 0.64, "H3": 0.63, "H4": 0.07, "H5": 0.03, "H6": 0.02, "H7": 0.02, "H8": 0.04, "H9": -0.03, "H10": 0.01, "H11": 0.02, "H12": 0.04, "H13": 0.06, "H14": 0.09, "H15": 0.05, "H16": 0.09, "O1": -1.19, "O2": -1.22, "O3": -1.1, "O4": -1.09, "O5": -1.11}, "mean_basin_volumes_Å3": {"C": 7.0, "H": 5.7, "O": 14.0, "S": 29.5}}, "ground_state": {"method": "r²SCAN+rVV10", "program": "our DFT code", "energy_above_hull_meV_per_atom": 184, "magnetic_order": "none"}, "notes_on_the_results": {"notes": ["The remaining notes are on the crystal's structure and ground state.", "Its volume ends 5% smaller than in the measured structure from which it began. The calculation leaves out thermal and zero-point expansion."]}, "run_times": {"this_property": ["Our DFT code, r²SCAN+rVV10 single point with Bader charges (62 atoms, 80 k-points): 35 s on 16 vCPUs (AMD EPYC)."]}}